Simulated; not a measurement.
{"formula": "Ba2GeTe2Se2", "space_group": "P2_1/m", "property": "point defect", "of": {"defect": "Fe on Ge's site"}, "method": {"name": "HSE06 supercell at one k-point, with the atoms held where r²SCAN+rVV10 left them after a search in PBEsol, and corrected for its size", "program": "VASP 6.6.1, with our DFT code for the band gap and the permittivities, and pydefect 0.10.1 for the correction", "known_error": "Twelve levels of V to Ni in five semiconductors, none an oxide or halide, lay 0.2 eV too near the valence band on average and up to 0.75."}, "notes": ["Charges from +2 to −4 were calculated, in a supercell of 56 atoms whose images lie 12.3 Å apart. There, at one mean-value k-point, away from Γ, VASP relaxed 36 defect structures with PBEsol, and then, with r²SCAN+rVV10, the best at each charge that the defect held. A relaxation stops, often at its first step in the second functional, once it is predicted to gain under 4 meV more in the first or 8 meV in the second, and that gain is counted. One that runs out of steps may have up to 50 meV left. The size correction (after Kumagai and Oba) uses a static permittivity of 11.3 to 14.1 by axis.", "Where Fe has a partly filled d or f shell, its levels are less sure, since its structures and spins come from semilocal functionals, and a hybrid too can misplace such a shell.", "Only the nearest neighbours are listed, so longer bonds may be left out.", "The remaining notes are on the crystal's structure and ground state.", "Without spin–orbit coupling, a narrow gap in r²SCAN+rVV10 of a compound of Sb, Te, Hg or Tl can be too wide as well as too narrow.", "With spin–orbit coupling a gap in r²SCAN+rVV10 is usually too narrow, so it needn't be nearer the real one than the gap without."], "values": {"host_band_gap_eV": 1.55, "stable_charges": [0, -1], "transition_levels": [{"charges": "0/-1", "above_valence_band_eV": 0.32, "below_conduction_band_eV": 1.23}]}, "structure": {"cell": {"a": 7.429, "b": 7.211, "c": 9.296, "beta": 108.36}, "sites": [["Ba", "2e", 0.219, 0.25, 0.0546], ["Ba", "2e", 0.2292, 0.25, 0.5568], ["Ge", "2e", 0.7856, 0.25, 0.1989], ["Te", "2e", 0.6062, 0.25, 0.3955], ["Te", "2e", 0.6144, 0.25, 0.9112], ["Se", "4f", 0.0039, 0.0041, 0.7458]], "relaxed_in": "r²SCAN+rVV10", "starting_structure": "a calculated one from the Materials Project"}, "ground_state": {"method": "r²SCAN+rVV10", "program": "our DFT code", "energy_above_hull_meV_per_atom": 0, "magnetic_order": "none"}, "notes_on_the_results": {"notes": ["VASP then ran HSE06 on six of the defect's structures and on the perfect cell, with the atoms held. Those are the states that were stable in r²SCAN or might become so, with any other spin that lay lowest in PBEsol but that neither of the two could hold, and the hybrid hasn't tested any other charge. The valence-band top is the perfect cell's highest level, moved by r²SCAN's step from its k-point to the true top, and the gap of 1.6 eV is HSE06's by our DFT code. These values leave out spin–orbit coupling, which narrows the ground state's gap by 0.11 eV.", "As the Fermi level rises through the gap, the defect's charge goes from 0 to −1. (0/−1) lies 0.32 eV above the valence-band top and 1.23 eV below the conduction-band bottom. No positive state was found to be stable in the gap (though the crossing (+1/0) lies only 0.39 eV inside the valence band).", "Counting from the valence-band top, the study from r²SCAN+rVV10's energies, in the same gap, has (0/−1) at 0.56 eV.", "At a charge of −1, with five unpaired electrons and 85% of the atoms' spin on one Fe, it has 2 Se at 2.37 Å and 2 Te at 2.60 Å, where Ge had 2 Se at 2.36 Å and 2 Te at 2.58 Å. At a charge of 0, with four unpaired electrons and 91% of the atoms' spin on one Fe, it has 2 Se at 2.32 Å and 2 Te at 2.56 Å, where Ge had 2 Se at 2.36 Å and 2 Te at 2.58 Å.", "In HSE06 some of the charge is in a band at a charge of −2, so that state is left out.", "These further numbers aren't settled. A state at a charge of −3 isn't counted, since a carrier is held only weakly or loosely, and a distortion that wasn't calculated might trap it. If it is counted, then by HSE06's own states, at +1, 0, −1, −2, −3 and −4, the uncounted state at a charge of −3 misses being stable by 0.64 eV. The energy of so spread an electron depends on the cell. At its one k-point, the perfect crystal's lowest empty level lies 0.16 eV above the conduction-band bottom, and the electron gains up to 0.07 eV by exchange with itself."]}, "run_times": {"this_property": ["Our DFT code, r²SCAN single point (14 atoms, 24 k-points): 16 s on 4 vCPUs (AMD EPYC).", "Our DFT code, r²SCAN single point (14 atoms, 90 k-points): 15 s on 16 vCPUs (AMD EPYC).", "Our DFT code, r²SCAN single point with band energies (14 atoms, 24 k-points, bands at 75 k-points): 16 s on 16 vCPUs (AMD EPYC).", "Our DFT code, r²SCAN single point with band energies (14 atoms, 24 k-points, bands at 22 k-points): 26 s on 4 vCPUs (AMD EPYC).", "Our DFT code, HSE06 single point with band energies (14 atoms, 36 k-points, bands at 3 k-points): 3.2 min on 32 vCPUs (AMD EPYC).", "Our DFT code, r²SCAN single point with band energies (14 atoms, 40 k-points, bands at 4 k-points): 19 s on 4 vCPUs (AMD EPYC).", "Our DFT code, r²SCAN DFPT Γ-point phonons, permittivity and Born charges with their ground state (14 atoms, 60 k-points, further k-points of its own for the field's response): 3.7 min on 16 vCPUs (AMD EPYC).", "pydefect, finite-size charge corrections, 46 runs: 2 to 4 s each on 4 vCPUs, summing to 1.9 min.", "Its runs, timed or not, include those on the perfect crystal, and the semilocal search for the defect's structures."]}}